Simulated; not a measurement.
{"material": "amorphous W₅₀N₃₉Si₁₁", "nominal_atomic_percent": {"N": 39.0, "Si": 11.0, "W": 50.0}, "how_its_cells_were_made": "The learned potential PET-MAD-S 1.6 cooled 6 melts of about 100 atoms (starting temperature 3400 to 4000 K) at 75 to 87 K/ps, with its pressure corrected to DFT's, to 45% of their starting temperature, and then to 300 K in a few ps. VASP, in r²SCAN at one k-point, without spin, then relaxed each glass's atoms and volume at 0 K. Springs keep nitrogen atoms from pairing while a cell is hot, so a real melt might lose that nitrogen as gas. So fast a quench leaves more disorder than a real glass has, and the composition may really crystallise or unmix. A quench can leave far fewer Si–N bonds than a sputtered film has.", "cell": "Number 4 of 6. One cell's values scatter about the glass's.", "atoms_in_the_cell": {"N": 40, "Si": 11, "W": 51}, "structure": {"method": "A learned potential's quench, relaxed in r²SCAN by VASP.", "cubic_cell_side_angstrom": 11.023, "positions_angstrom": {"N": [[3.72, 6.83, 2.54], [5.99, 9.72, 7.69], [6.73, 2.21, 2.93], [9.17, 2.88, 7.25], [8.93, 5.23, 5.89], [2.79, 2.84, 7.11], [6.75, 2.69, 8.07], [7.4, 10.74, 3.27], [9.96, 2.01, 9.54], [8.12, 0.22, 7.55], [0.39, 10.93, 0.46], [10.92, 7.95, 1.12], [5.2, 4.4, 3.59], [3.95, 7.7, 8.11], [8.19, 8.08, 3.42], [6.44, 6.6, 7.75], [8.38, 7.03, 10.8], [2.9, 4.24, 4.73], [1.81, 0.52, 5.21], [5.67, 7.61, 10.43], [3.81, 10.86, 2.49], [10.66, 8.95, 9.35], [1.17, 3.15, 10.59], [10.16, 0.02, 5.36], [7.21, 1.39, 5.48], [3.38, 0.31, 7.74], [10.18, 8.42, 5.2], [0.37, 4.59, 5.91], [4.98, 9.49, 5.23], [8.19, 4.9, 3.07], [0.35, 6.55, 3.46], [6.26, 6.89, 5.01], [1.03, 1.18, 2.51], [8.56, 10.65, 10.42], [4.51, 1.11, 5.25], [0.36, 6.37, 8.88], [1.71, 9.03, 3.35], [9.71, 2.75, 4.65], [3.58, 7.05, 5.48], [6.07, 3.97, 5.87]], "Si": [[8.58, 1.35, 10.42], [9.83, 3.78, 6.02], [3.15, 4.5, 7.69], [7.84, 1.84, 7.01], [9.28, 10.28, 6.71], [5.53, 4.05, 1.0], [2.69, 9.57, 10.64], [4.61, 0.57, 10.3], [1.02, 9.9, 8.72], [2.74, 1.73, 8.48], [6.5, 8.27, 2.53]], "W": [[9.73, 3.78, 2.85], [3.6, 7.27, 9.99], [0.39, 9.62, 1.96], [9.3, 9.9, 3.7], [7.7, 2.64, 1.25], [1.17, 4.67, 3.94], [0.94, 7.57, 10.45], [5.14, 1.48, 1.7], [10.1, 1.13, 1.69], [2.82, 5.48, 1.29], [5.7, 2.57, 4.58], [9.65, 5.86, 9.68], [0.16, 5.9, 1.55], [8.53, 3.63, 9.06], [4.54, 5.22, 5.37], [2.32, 8.17, 6.78], [5.28, 6.58, 1.19], [8.44, 1.4, 3.73], [5.22, 7.82, 6.49], [8.35, 6.31, 7.42], [4.38, 4.69, 9.91], [1.58, 5.0, 9.91], [3.18, 2.59, 10.88], [8.77, 8.76, 9.9], [10.23, 3.57, 0.13], [2.46, 0.52, 1.32], [5.92, 4.5, 7.77], [2.91, 2.28, 5.23], [8.99, 8.0, 1.61], [8.17, 5.46, 1.08], [5.39, 9.32, 0.24], [0.65, 1.21, 10.07], [0.27, 1.42, 4.27], [3.62, 3.35, 2.76], [2.32, 7.14, 3.91], [8.04, 8.19, 5.46], [5.43, 10.22, 3.38], [1.15, 5.95, 7.19], [0.86, 9.72, 5.02], [7.64, 10.34, 1.25], [6.74, 10.31, 5.94], [10.29, 8.15, 7.38], [6.81, 10.61, 9.27], [6.2, 2.55, 10.03], [4.18, 9.72, 8.52], [10.38, 6.39, 5.19], [6.68, 6.09, 9.75], [6.54, 5.78, 3.43], [3.44, 10.6, 5.95], [3.38, 8.78, 1.94], [1.18, 3.07, 1.73]]}}, "density": {"method": "The volume that VASP's r²SCAN gave after the learned potential's quench.", "known_error": "Against 31 measured amorphous metals it was 3% high on average, and its root-mean-square error in a change was 9%.", "g_per_cm3": 12.7}, "resistivity": {"method": "Calculated by the Kubo–Greenwood formula, in r²SCAN without spin, by our plane-wave PAW DFT code, at 500 eV on a shifted 3×3×3 mesh. The formula's delta function is broadened to a half-width of 0.1 eV at 1/e of its height. The conductivity is averaged over the axes. The structure is VASP's relaxed one, with no thermal motion, so the temperature enters only by the Fermi function. Spin–orbit coupling, localisation beyond the cell, and a real sample's impurities, voids and surfaces are left out.", "known_error": "It narrowly missed our bar on 93 measured amorphous metals with under 40% of Mn, Fe and Co. It was about 10% low on average, and the root-mean-square error of the logarithm was 26% (32% among films), against 53% for one constant. By a split made afterwards, the 71 that are based on transition metals give 21% against 28%, with 83% of clearly different pairs in the right order, where our bar is 85%. All ten that measure over 300 µΩ cm came out at 0.4 to 0.7 of that. Only one of the 93 held nitrogen, and none was a boride or phosphide of an early transition metal.", "cautions": ["Some of these results are doubtful; see the notes after them."], "at_300_k_microohm_cm": 281.0, "at_other_broadenings_microohm_cm": {"0.05 eV": 307.0, "0.2 eV": 268.0, "0.4 eV": 254.0}, "notes_on_the_results": {"cautions": ["In this cell, the program found no broadening at which the conductivity is level at 300 K.", "The ten checked alloys that were calculated at over 200 µΩ cm came out at 0.5 to 1.4 of their measured values, and mostly too low."]}}, "density_of_states": {"method": "Our sums over the same levels, in r²SCAN without spin, by our plane-wave PAW DFT code, each broadened by exp(−x²/s²) with s = 0.15 eV, and counting both spins.", "known_error": "It wasn't checked against measurements. A measured Sommerfeld coefficient is larger than the bare one, by the electrons' coupling to vibrations and spins.", "at_the_fermi_level_per_ev_and_atom": 0.37}, "run_times": ["r²SCAN ground state and Kubo–Greenwood sums in our DFT code (102 atoms): 144 s on 16 vCPUs (AMD EPYC)."]}